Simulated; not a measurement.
{"material": "amorphous Si₅₈Ba₂₆Zr₁₆ oxide", "family": "silicate glasses and oxynitrides", "design": {"base": "Si", "second": "Ba", "second_percent": 26, "third": "Zr", "third_percent": 16, "fourth": null, "fourth_percent": 0, "nitrogen": 0}, "nominal_atomic_percent": {"Ba": 9.49, "O": 63.5, "Si": 21.17, "Zr": 5.84}, "method": "One cell of this glass, which learned potentials quenched from the melt and DFT then relaxed. One cell's values scatter about the glass's. Springs kept the hot anions from pairing. So fast a quench leaves more disorder than a real glass has, and the composition may really crystallise or unmix. VASP then calculated the cells in r²SCAN+rVV10 at one k-point, without spin. A learned potential proposes how the ions follow a strain or a field, and directions in which it slides are pinned. That can leave one cell's modulus a fifth too high. The moduli are Voigt's averages, an upper bound. Neighbours are counted within 1.32 times the cation's usual distance to its three nearest anions, and their means are over the cations. The mean bond length averages each kind of bond's median. The formation energy is from the elements' crystals and molecules, with no correction. The electrons' responses are plain r²SCAN's. The spectrum is of independent electrons on a finer mesh, with the empty bands raised by HSE06's shift. Tauc's line is fitted where α is 30,000 to 200,000 per cm, and no gap is given where it ends well below the cells' lowest transitions. The index is at 633 nm, from ε∞ in a finite field, with that spectrum's dispersion.", "check_against_measurements": {"summary": "Against measurements on dense films and bulk glasses of oxides and oxynitrides, this method's mean error, and its root-mean-square error in a change, were: density 1% low and 5% (45 cases); Young's modulus 18% low and 21% (29 cases); index 1% high and 3% (34 cases); dielectric constant κ 3% low and 37% (76 cases); Tauc gap 13% low and 23% (31 cases, and 1 with no value). Over amorphous materials of all sorts, they were 1% high and 2% for 50 bond lengths, and 1% high and 13% for 53 coordination numbers. No formation energy or thermal conductivity was compared.", "properties": {"density": {"bar": "met", "least_change_taken_as_resolved": "12%"}, "Young's modulus": {"bar": "missed, with an error in a change of 21% (23% among films), against a bar of 11% and 64% for predicting no change", "least_change_taken_as_resolved": "26%"}, "refractive index": {"bar": "missed, with an error in a change of 4.1% among films, against a bar of 3.5% and 19% for predicting no change", "least_change_taken_as_resolved": "7%"}, "dielectric constant κ": {"bar": "missed, with an error in a change of 37% (45% among films), against a bar of 15% and 90% for predicting no change", "least_change_taken_as_resolved": "57%"}, "Tauc gap": {"bar": "missed, with an error in a change of 23%, against a bar of 9% and 39% for predicting no change", "least_change_taken_as_resolved": "26%"}, "mean bond length": {"bar": "missed, with an error in a change of 2.7% among films, against a bar of 2% and 22% for predicting no change", "least_change_taken_as_resolved": "4%"}, "mean coordination number": {"bar": "missed, with an error in a change of 13% (15% among films), against a bar of 10% and 69% for predicting no change", "least_change_taken_as_resolved": "17%"}}}, "atoms_in_the_cell": {"Ba": 10, "O": 64, "Si": 21, "Zr": 6}, "density_g_per_cm3": 3.753, "youngs_modulus_gpa": 63.764, "mean_coordination": 5.297, "mean_bond_length_angstrom": 2.19, "formation_energy_ev_per_atom": -3.199, "static_dielectric_constant": 10.556, "refractive_index": 1.677, "tauc_gap_ev": 5.812, "bulk_modulus_gpa": 44.969, "shear_modulus_gpa": 25.23, "electronic_dielectric_constant": 2.761, "hse06_gap_between_levels_at_gamma_ev": 5.198, "failures": [], "structure_from_the_learned_potential": {"cubic_cell_side_angstrom": 11.616, "positions_angstrom": {"Ba": [[10.053, 2.212, 9.882], [11.105, 9.311, 1.503], [3.048, 2.532, 11.363], [2.972, 8.857, 10.752], [4.808, 11.093, 7.768], [8.875, 7.853, 4.185], [3.355, 11.115, 3.194], [0.694, 5.191, 2.572], [8.04, 0.697, 1.833], [6.47, 4.099, 5.102]], "O": [[7.821, 11.471, 8.214], [8.322, 0.662, 10.864], [4.015, 3.025, 4.465], [5.274, 5.475, 0.843], [6.053, 0.997, 9.778], [1.524, 10.964, 1.257], [6.052, 2.953, 0.088], [9.309, 10.443, 3.383], [3.881, 1.647, 2.097], [11.468, 7.816, 3.617], [1.768, 1.829, 4.576], [9.483, 9.279, 11.038], [2.502, 3.994, 9.096], [3.884, 0.619, 5.662], [10.289, 10.097, 5.762], [1.523, 6.464, 5.085], [10.821, 5.791, 5.99], [7.219, 8.854, 1.33], [0.761, 7.372, 7.431], [4.868, 3.104, 9.357], [5.594, 7.799, 11.061], [2.872, 4.044, 2.156], [3.446, 6.215, 7.256], [4.367, 8.857, 1.664], [10.061, 8.838, 8.594], [11.606, 0.056, 3.959], [6.799, 10.112, 10.125], [6.126, 5.332, 10.084], [9.52, 4.481, 11.252], [6.033, 5.241, 7.504], [6.274, 6.714, 5.127], [7.691, 4.52, 1.537], [5.994, 8.803, 3.663], [0.836, 1.775, 2.078], [9.608, 4.848, 8.299], [8.244, 2.666, 3.859], [8.199, 6.504, 11.539], [5.827, 10.975, 2.173], [5.525, 3.63, 2.592], [4.136, 8.206, 5.494], [2.936, 2.812, 6.816], [0.81, 10.259, 7.751], [2.906, 11.34, 9.51], [10.407, 11.253, 9.191], [0.444, 9.74, 10.411], [7.603, 3.238, 9.534], [3.789, 6.146, 10.251], [2.38, 8.454, 3.343], [9.473, 3.422, 6.101], [0.799, 1.194, 11.048], [0.88, 1.999, 8.298], [1.33, 9.082, 5.539], [7.923, 8.816, 6.592], [2.893, 8.803, 7.695], [2.412, 7.081, 1.159], [10.954, 2.684, 4.032], [9.906, 5.977, 1.97], [8.362, 5.828, 6.162], [10.571, 0.21, 1.066], [4.326, 6.785, 3.26], [1.028, 4.546, 7.07], [7.824, 7.171, 9.085], [5.324, 8.09, 7.8], [9.513, 0.862, 5.276]], "Si": [[3.362, 7.669, 2.266], [8.935, 5.383, 0.881], [3.954, 3.071, 2.793], [6.218, 2.613, 10.065], [0.743, 6.026, 6.486], [9.602, 4.952, 6.687], [6.157, 4.162, 1.21], [1.767, 3.302, 7.863], [5.92, 9.406, 2.121], [9.491, 2.437, 4.791], [3.949, 7.715, 7.052], [5.179, 7.594, 4.397], [0.476, 1.58, 3.65], [10.154, 11.138, 4.543], [7.374, 11.599, 9.799], [1.225, 7.963, 4.389], [0.501, 0.558, 0.933], [3.157, 2.007, 5.43], [10.528, 9.746, 9.872], [1.334, 8.9, 7.145], [5.197, 6.261, 11.042]], "Zr": [[1.053, 0.045, 9.216], [4.376, 4.977, 8.668], [7.562, 8.442, 10.959], [7.011, 7.06, 7.228], [9.167, 10.124, 7.407], [8.203, 5.239, 9.749]]}}, "structure_relaxed_by_dft": {"cubic_cell_side_angstrom": 11.607, "positions_angstrom": {"Ba": [[10.076, 2.24, 9.913], [11.098, 9.293, 1.498], [3.204, 2.186, 11.278], [2.953, 8.856, 10.744], [4.853, 11.029, 7.777], [8.868, 7.847, 4.191], [3.36, 11.06, 3.231], [0.724, 5.2, 2.496], [8.025, 0.694, 1.843], [6.466, 4.093, 5.114]], "O": [[7.789, 11.521, 8.211], [8.335, 0.685, 10.866], [4.018, 2.999, 4.465], [5.266, 5.516, 0.849], [6.036, 1.015, 9.838], [1.55, 10.955, 1.237], [6.057, 3.001, 0.073], [9.267, 10.446, 3.384], [3.888, 1.604, 2.117], [11.444, 7.841, 3.631], [1.784, 1.757, 4.588], [9.477, 9.288, 11.031], [2.512, 3.941, 9.124], [3.912, 0.598, 5.689], [10.285, 10.019, 5.743], [1.528, 6.462, 5.064], [10.817, 5.76, 5.965], [7.214, 8.815, 1.33], [0.723, 7.397, 7.381], [4.906, 3.104, 9.282], [5.591, 7.821, 11.018], [2.86, 4.017, 2.166], [3.41, 6.214, 7.252], [4.366, 8.825, 1.634], [10.031, 8.856, 8.569], [11.595, 0.018, 3.947], [6.796, 10.129, 10.119], [6.113, 5.331, 10.082], [9.488, 4.478, 11.282], [6.013, 5.274, 7.507], [6.286, 6.748, 5.12], [7.664, 4.561, 1.58], [5.945, 8.845, 3.658], [0.829, 1.759, 2.083], [9.622, 4.866, 8.311], [8.241, 2.606, 3.897], [8.19, 6.516, 11.532], [5.806, 10.971, 2.093], [5.509, 3.622, 2.59], [4.114, 8.199, 5.493], [2.921, 2.81, 6.808], [0.795, 10.289, 7.706], [2.905, 11.396, 9.514], [10.388, 11.262, 9.173], [0.442, 9.737, 10.376], [7.624, 3.241, 9.492], [3.776, 6.183, 10.225], [2.375, 8.424, 3.301], [9.467, 3.41, 6.124], [0.79, 1.183, 11.031], [0.849, 2.003, 8.271], [1.379, 9.1, 5.505], [7.873, 8.87, 6.623], [2.866, 8.806, 7.7], [2.424, 7.034, 1.134], [10.954, 2.639, 4.068], [9.882, 6.018, 1.994], [8.353, 5.83, 6.183], [10.568, 0.193, 1.072], [4.336, 6.775, 3.257], [1.041, 4.568, 7.097], [7.817, 7.17, 9.085], [5.296, 8.095, 7.804], [9.544, 0.822, 5.343]], "Si": [[3.371, 7.635, 2.241], [8.912, 5.408, 0.91], [3.945, 3.046, 2.79], [6.238, 2.644, 10.047], [0.745, 6.026, 6.466], [9.599, 4.948, 6.692], [6.136, 4.194, 1.222], [1.763, 3.301, 7.867], [5.908, 9.398, 2.088], [9.495, 2.396, 4.832], [3.921, 7.716, 7.054], [5.169, 7.61, 4.392], [0.487, 1.545, 3.658], [10.149, 11.094, 4.547], [7.37, 0.013, 9.809], [1.23, 7.962, 4.372], [0.505, 0.553, 0.931], [3.169, 1.983, 5.44], [10.51, 9.753, 9.855], [1.317, 8.92, 7.112], [5.184, 6.282, 11.026]], "Zr": [[1.034, 0.063, 9.18], [4.349, 4.979, 8.673], [7.561, 8.443, 10.932], [6.999, 7.085, 7.221], [9.152, 10.173, 7.392], [8.203, 5.244, 9.748]]}}, "run_times": ["melt and quench on the learned potential PET-MAD-S 1.6 (with VASP's single points, to correct its pressure), 6 runs (98 to 101 atoms): 8,171 to 10,691 s each on 4 vCPUs (AMD EPYC).", "r²SCAN+rVV10 relaxation in VASP, 6 runs (98 to 101 atoms): 272 to 2,135 s each on 16 vCPUs (AMD EPYC).", "r²SCAN response to a field in VASP, 4 runs (98 to 101 atoms): 1,165 to 2,650 s each on 16 vCPUs (AMD EPYC).", "r²SCAN+rVV10 force constants in VASP, 4 runs (98 to 101 atoms): 494 to 803 s each on 16 vCPUs (AMD EPYC).", "r²SCAN+rVV10 elastic constants in VASP, 6 runs (98 to 101 atoms): 1,061 to 1,335 s each on 16 vCPUs (AMD EPYC).", "HSE06 levels in VASP, 4 runs (98 to 101 atoms): 271 to 303 s each on 16 vCPUs (AMD EPYC).", "r²SCAN optical spectrum in VASP, 4 runs (98 to 101 atoms): 523 to 1,215 s each on 16 vCPUs (AMD EPYC, Intel Xeon)."]}